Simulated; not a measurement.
{"formula": "CaPd8Pt4", "space_group": "I4/mmm", "property": "relaxed structure and formation energy", "method": {"name": "r²SCAN", "program": "dft", "known_error": "On alloys and other crystals with few anions or none in our tests, it missed measured formation enthalpies by 0.05 eV per atom and volumes by 1.5% on average. Its competing phases and elements may have used any of our builds. Put on one zero, their energies agreed within 0.13 meV per atom in nine of ten, but about one magnetic run in fifty ended in another state."}, "notes": ["A learned potential took the relaxation's first steps, and DFT finished it. No distortion of lower symmetry was looked for, except any that an order of spins or orbitals brings, so the crystal may be unstable against one.", "The values with spin–orbit coupling rest on a further run, with no atom moved. All the others leave it out.", "The hull is built from a list of measured and predicted phases of these elements, in the same method. Most of those were relaxed by a learned potential and then loosely by DFT, which in a few left the potential's cell as it was.", "In our tests the cohesive energies of 22 transition metals missed by 0.4 eV per atom on average, and a compound carries its elements' errors in proportion.", "The states at the Fermi level are averaged over about 0.1 eV.", "A label such as Pd1 counts that element's sites, in the structure's order.", "The formation energy is relative to fcc Ca, fcc Pd (ferromagnetic in r²SCAN, unlike the real metal; the moments lower that metal by about 10 meV per Pd atom) and fcc Pt.", "Our list of phases has no other structure of this formula, so none was compared."], "values": {"formation_energy_eV_per_atom": -0.216, "energy_above_hull_meV_per_atom": 48, "cohesive_energy_eV_per_atom": 4.65, "band_gap_eV": 0.0, "states_at_fermi_level_per_eV_per_atom": 1.11, "unenhanced_sommerfeld_coefficient_mJ_per_K2_per_mol_of_atoms": 2.61, "density_g_per_cm3": 12.89, "volume_Å3_per_atom": 16.57, "magnetic_order": "none", "formation_energy_with_spin_orbit_eV_per_atom": -0.218, "band_gap_with_spin_orbit_eV": 0.0, "states_at_fermi_level_with_spin_orbit_per_eV_per_atom": 1.03, "dimensions_of_bonding": 3, "is_polar": false, "nearest_neighbours_Å": {"Pd–Pt": 2.63, "Pd–Pd": 2.74, "Ca–Pd": 3.15}, "neighbours": {"Ca": "12 Pd (4 at 3.15 and 8 at 3.30 Å) and 8 Pt at 3.46 Å", "Pd1": "9 Pd (1 at 2.74, 4 at 2.88 and 4 at 3.27 Å), 4 Pt at 2.76 Å and 1 Ca at 3.15 Å", "Pd2": "4 Pt at 2.63 Å, 6 Pd (2 at 2.81 and 4 at 2.88 Å) and 2 Ca at 3.30 Å [distorted icosahedron]", "Pt": "8 Pd (4 at 2.63 and 4 at 2.76 Å), 2 Pt at 2.63 Å and 2 Ca at 3.46 Å [icosahedron]"}, "lowest_mixture_of_other_formulas": [{"formula": "Ca2Pt7", "space_group": "R-3m", "share_of_atoms": 0.346, "formation_energy_eV_per_atom": -0.75, "structure_is_by_analogy": true}, {"formula": "Pd", "share_of_atoms": 0.346}, {"formula": "Pd7Pt", "space_group": "Fm-3m", "share_of_atoms": 0.308, "formation_energy_eV_per_atom": -0.015, "structure_is_from": "Alexandria"}], "energy_above_that_mixture_meV_per_atom": 48}, "structure": {"cell": {"a": 9.047, "c": 5.264}, "sites": [["Ca", "2a", 0, 0, 0], ["Pd", "8i", 0.3487, 0, 0], ["Pd", "8j", 0.2804, 0.5, 0], ["Pt", "8f", 0.25, 0.25, 0.25]], "relaxed_in": "r²SCAN", "before_relaxation": {"source": "a calculated one from the Alexandria database", "space_group": "I4/mmm", "cell": {"a": 9.135, "c": 5.303}, "sites": [["Ca", "2a", 0, 0, 0], ["Pd", "8i", 0.3486, 0, 0], ["Pd", "8j", 0.2802, 0.5, 0], ["Pt", "8f", 0.25, 0.25, 0.25]]}}, "notes_on_the_results": {"notes": ["No lower state came from starting with parallel or opposed spins."]}, "run_times": {"relaxation_and_ground_state": ["The learned potential PET-MAD, first guess at the structure, which DFT may not use (13 atoms): 9 s on 4 vCPUs (AMD EPYC).", "r²SCAN single point, 11 runs (13 atoms): from 13 s (45 k-points, spin-polarised) to 44 s (384 k-points) on 4 vCPUs (Intel Xeon), summing to 5.3 min.", "r²SCAN single point, 7 runs (spin-polarised, light settings): from 8 s (13 atoms, 160 k-points) to 50 s (26 atoms, 80 k-points) on 16 vCPUs, summing to 3.3 min.", "r²SCAN relaxation, 2 runs (13 atoms): 6 s (160 k-points, 5 steps) and 8 s (384 k-points, 4 steps) on 16 vCPUs (AMD EPYC).", "r²SCAN single point with band energies (13 atoms, 256 k-points, bands at 140 k-points): 11 s on 16 vCPUs (AMD EPYC).", "r²SCAN single point with density of states (13 atoms, 6×6×6 k-mesh, 12×12×12 k-mesh for the density of states): 38 s on 16 vCPUs (Intel Xeon).", "r²SCAN+SOC single point with density of states (13 atoms, 6×6×6 k-mesh, 12×12×12 k-mesh for the density of states): 35 s on 16 vCPUs (AMD EPYC).", "Together these used 1.7 vCPU-hours."]}}